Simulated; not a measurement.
{"formula": "Y2CS", "space_group": "P6_3/mmc", "property": "Bader charges", "method": {"name": "r²SCAN, with Bader's analysis of the density", "program": "our DFT code", "known_error": "In our tests on over 100 crystals, our DFT code's and VASP's mean charges of an element differed by 0.01 e in the median, and by about 0.3 e at most, in perchlorates, where our DFT code's match a calculation with all the electrons."}, "notes": ["A Bader charge is not an oxidation state: in a salt it's usually smaller, and in an alloy it also counts how the atoms share the space.", "Our own script averages the atoms' charges, and gives any maximum of the density on a bond between two like atoms of a non-metal or metalloid to those atoms."], "caution": "The crystal's structure or ground state is in some doubt; see the notes after the results.", "structure": {"cell": {"a": 3.711, "c": 12.898}, "sites": [["Y", "4f", "1/3", "2/3", 0.6039], ["C", "2a", 0, 0, 0], ["S", "2c", "1/3", "2/3", 0.25]], "relaxed_in": "r²SCAN", "starting_structure": "a calculated one from the Open Quantum Materials Database"}, "values": {"mean_charges_e": {"Y": 1.88, "C": -2.29, "S": -1.46}, "mean_basin_volumes_Å3": {"Y": 14.3, "C": 21.1, "S": 27.1}}, "ground_state": {"method": "r²SCAN", "program": "our DFT code", "energy_above_hull_meV_per_atom": 28, "magnetic_order": "none"}, "notes_on_the_results": {"notes": ["The remaining notes are on the crystal's structure and ground state.", "The crystal lies 28 meV per atom above another structure of this formula, one from Alexandria in space group R-3m.", "In r²SCAN, a gap as narrow as this crystal's is often half the real one, or less."]}, "run_times": {"this_property": ["Our DFT code, r²SCAN single point with Bader charges (8 atoms, 300 k-points): 11 s on 4 vCPUs (Intel Xeon)."]}}